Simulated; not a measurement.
{"formula": "Na2Li2NiF6", "space_group": "P-31m", "property": "orbital make-up of the electronic states", "method": {"name": "r²SCAN+U (U = 2.4 eV on Ni), with Löwdin's projections of the states", "program": "our DFT code", "known_error": "In our tests on eleven compounds of Cr to Ni, VASP's U, which acts on other orbitals than our DFT code's, gave the d states 1 to 9 points more of the valence edge, in one made the lowest empty state another band's, and moved the d states' centre up by up to 0.4 eV and the anion's p down by up to 0.6 in the five where those were compared, while another choice of orbitals often changes a share by 10 to 60% of itself."}, "notes": ["Our DFT code projects the states on free atoms' orbitals, made orthogonal by Löwdin's method, and our own script averages over energy, so counts and shares are approximate.", "A shell's centre is the mean energy of the middle 80% of its filled states, over all its element's atoms, and its marks are the means around their 10% and 90% points. Its count includes its share of the bonds, so a formally empty shell has one too.", "What a shell has below the lowest energy that is counted, as in the 2s bands of N, O and F, is left out, so its count can be short.", "Energies are from the valence-band top, and states are counted down to −12 eV. A shell may have gaps between its marks, so its centre is a mean and needn't be a level. Weight in a distant band can pull a mark far out, and the centre too.", "The U lowers the filled states of the shell that it acts on and raises the empty ones, so these figures depend on its size.", "The shares of the highest filled and the lowest empty state are means over any states that are degenerate with them. Those within 0.3 eV can differ, since a flatter band nearby can outweigh that state.", "The rest of the states lies in shells that aren't named, such as most elements' outer s, or in no orbital, as between the atoms. Most metals' empty p shells aren't projected on, so their neighbours' counts and shares take in part of that weight.", "The remaining notes are on the crystal's structure and ground state.", "In our tests on five chlorides and bromides, the gap in r²SCAN with a U was up to 1.5 eV too narrow. We have tested no fluoride, whose gap may be several eV too narrow.", "r²SCAN+U can choose the wrong magnetic order, or give one to a crystal that really has none."], "caution": "The crystal's structure or ground state is in some doubt; see the notes after the results.", "values": {"filled_shells": {"Ni 3d": {"electrons_per_atom": 8.1, "centre_eV": -1.34, "lower_mark_eV": -4.2, "upper_mark_eV": -0.1}, "F 2p": {"electrons_per_atom": 5.8, "centre_eV": -2.45, "lower_mark_eV": -3.8, "upper_mark_eV": -1.2}}, "shares_within_0.3_eV_of_the_valence_band_top_percent": {"Ni 3d": 65, "F 2p": 34, "the rest": 1}, "shares_within_0.3_eV_of_the_conduction_band_bottom_percent": {"Ni 3d": 89, "F 2p": 9, "the rest": 2}, "shares_of_the_highest_filled_state_percent": {"Ni 3d": 77, "F 2p": 23}, "shares_of_the_lowest_empty_state_percent": {"Ni 3d": 88, "F 2p": 7, "the rest": 4}, "other_spins_edge_below_the_valence_band_top_eV": 0.13, "other_spins_edge_above_the_conduction_band_bottom_eV": 0.81, "top_and_bottom_have_opposite_spins": false}, "structure": {"cell": {"a": 5.054, "c": 5.288}, "sites": [["Na", "2c", "1/3", "2/3", 0], ["Li", "2d", "1/3", "2/3", 0.5], ["Ni", "1b", 0, 0, 0.5], ["F", "6k", 0.3362, 0, 0.2918]], "relaxed_in": "r²SCAN+U (U = 2.4 eV on Ni)", "starting_structure": "a calculated one from the Alexandria database"}, "ground_state": {"method": "r²SCAN+U", "program": "our DFT code", "energy_above_hull_meV_per_atom": 44, "magnetic_order": "ferromagnetic", "kind_of_order_is_decided_in_this_method": false}, "notes_on_the_results": {"notes": ["The remaining notes are on the crystal's structure and ground state.", "The magnetic order is undecided, since the lowest states are too close to rank with confidence.", "The gap depends on the order: in r²SCAN+U and on the same k-points, another state, with opposed spins and no net moment, has a gap that is 0.06 eV wider."]}, "run_times": {"this_property": ["Our DFT code, r²SCAN+U single point with density of states (11 atoms, 180 k-points, 1,859-point k-mesh for the density of states, spin-polarised): 27 s on 16 vCPUs (Intel Xeon)."]}}